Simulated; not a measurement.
{"formula": "CaCrO3", "space_group": "P-1", "property": "refractive index and optical absorption", "method": {"name": "r²SCAN+U by independent particles, moved to HSE06's gap, without excitons, local fields, phonons or spin–orbit coupling", "program": "dft", "known_error": "We have no test on magnets, and in our tests on 54 other crystals with direct gaps over 1.2 eV, it missed the refractive index measured below the gap by 3% on average."}, "notes": ["HSE06 can hold up moments and open a false gap in a compound that is really a metal, as many with one d electron or a mixed valence are.", "The onsets share the error of HSE06's gap. In our tests on 44 magnetic insulators of 3d metals, HSE06 missed the measured gap, mostly an edge of absorption, by 0.7 eV on average, and was usually too wide.", "The remaining notes are on the crystal's structure and ground state.", "The crystal's structure is within 0.1 Å of space group C2/m.", "r²SCAN+U can choose the wrong magnetic order, or give one to a crystal that really has none.", "With a U, an order of the d orbitals can distort a crystal far more than it really does."], "caution": "Some of these results are doubtful; see the notes after them.", "structure": {"cell": {"a": 5.241, "b": 5.26, "c": 5.275, "alpha": 118.95, "beta": 119.27, "gamma": 90.8}, "sites": [["Ca", "2i", 0.2429, 0.7423, 0.4949], ["Cr", "1a", 0, 0, 0], ["Cr", "1e", 0.5, 0.5, 0], ["O", "2i", 0.2049, 0.2935, 0.9977], ["O", "2i", 0.2234, 0.2911, 0.5084], ["O", "2i", 0.3187, 0.8287, 0.0614]], "relaxed_in": "r²SCAN+U (U = 1 eV on Cr)", "starting_structure": "a calculated one from the Open Quantum Materials Database"}, "values": {"refractive_index_at_long_wavelengths": 2.59, "electronic_permittivity": 6.71, "refractive_index_at_589_nm": 3.09, "refractive_index_at_589_nm_by_polarisation": {"at 49° from c": 2.59, "at 47° from a": 2.88, "at 42° from b": 3.69}, "birefringence_at_long_wavelengths": 0.498, "birefringence_at_589_nm": 1.1, "abbe_number": null, "onset_of_direct_absorption_at_1_per_μm_eV": 2.2, "onset_above_band_gap_eV": 0.13, "onset_of_direct_absorption_at_10_per_μm_eV": 2.51, "direct_absorption_at_589_nm_per_μm": 0.2, "efficiency_of_an_ideal_solar_cell_0.5_μm_thick_by_direct_absorption_percent": 18.0}, "ground_state": {"method": "r²SCAN+U", "program": "dft", "energy_above_hull_meV_per_atom": 56, "magnetic_order": "antiferromagnetic"}, "notes_on_the_results": {"notes": ["Every transition is moved up by 1.56 eV, which makes the least direct gap 2.07 eV, as in HSE06. That is also its band gap.", "The transition across r²SCAN+U's least direct gap is forbidden or nearly so: its Kane energy 2|p|²/m is under 0.01 eV. The first transition at that point whose mean Kane energy is 1 eV or more lies 2.92 eV higher.", "Some polarisation reaches 1 per μm at 2.13 eV, and at 2.25 eV all of them do, a spread of 0.11 eV. The first polarisation lies at 54° from a and the last at 65° from c, 67° apart.", "Up to 9 eV, the mean ε₂, smoothed by 0.1 eV, has 5 peaks, of which the lowest in energy and the most prominent are 12 at 2.7 eV, 5.9 at 4.1 eV, 6.6 at 5.3 eV and 5.8 at 6.4 eV.", "Light of 589 nm lies above the direct gap, so the index there is the real part of a complex one, which we haven't tested and which can change fast with the wavelength. The mean index rises by 1.5160 from 656 to 486 nm, for an Abbe number of 1.4, which doesn't count, since the crystal absorbs at or near those wavelengths.", "Sunlight (AM1.5G) offers 13.1 mA/cm² above the band gap of 2.07 eV, of which a film 500 nm thick on a mirror, with no reflection at its front, absorbs 11.1. With only the radiative loss of a perfect absorber with that gap, a film's efficiency would be 18.0%. That is as uncertain as the absorption near the edge.", "The shift exceeds the gap that it corrects, so the strength of the absorption near the edge is uncertain. Where that absorption is strong, the index is uncertain too, even at long wavelengths. In a magnet one shift for all transitions is crude, and those within an ion's own shell, which colour many such crystals, are missing.", "The remaining notes are on the crystal's structure and ground state.", "The crystal's relaxation began in space group Imma with 10 atoms in the primitive cell, and didn't keep that symmetry.", "Another structure of this formula, one from the Materials Project in space group Pnma, lies 10 meV per atom below the crystal.", "Against the structure on which the magnetic orders were first compared, the lowest one's relaxation strains the crystal by up to 1.9% and shifts atoms by up to 0.07 Å.", "In our tests on oxides of tetravalent or pentavalent Cr, so narrow a gap in r²SCAN with a U was typically a quarter of HSE06's. So it may be several times too narrow, though the only one that we could set against measurement was too wide."]}, "run_times": {"this_property": ["HSE06 single point with band energies (20 atoms, 32 k-points, bands at 3 k-points, spin-polarised): 78 s on 16 vCPUs (Intel Xeon).", "r²SCAN+U single point with independent-particle optics (20 atoms, 192 k-points, 175 bands, k·p interpolation between the k-points, spin-polarised): 3.0 min on 16 vCPUs (Intel Xeon).", "r²SCAN+U single point with independent-particle optics (20 atoms, 192 k-points, 1 k-point for the optics, 65 empty bands, spin-polarised): 33 s on 16 vCPUs (AMD EPYC).", "Together these used 77 vCPU-minutes."]}}